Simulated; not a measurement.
{"formula": "Cs2HgSe2", "space_group": "Pbam", "property": "relaxed structure and ground state", "method": {"name": "r²SCAN", "program": "VASP 6.6.1", "in_general": "The crystal is relaxed with density functional theory in VASP, a plane-wave PAW code, using r²SCAN, a meta-GGA functional, with spin. DFT starts from a learned potential's guess (PET-MAD or PET-OMat) where that lies near the starting structure, and from the starting structure too where the guess goes far. A few collinear magnetic orders are tried wherever a moment survives, and the relaxation keeps the starting symmetry unless such an order lowers it. All this is at 0 K, for perfectly ordered crystals, without zero-point energy, spin–orbit coupling, a Hubbard U or long-range dispersion forces. VASP gives the energies, forces and stresses, and our own optimiser moves the atoms and the cell, with the stress corrected for the finite cutoff."}, "values": {"volume_Å3_per_atom": 41.76, "density_g_per_cm3": 4.97, "formation_energy_eV_per_atom": -1.051, "cohesive_energy_eV_per_atom": 2.43, "band_gap_eV": 2.27, "least_direct_gap_eV": 2.29, "magnetic_order": "none"}, "structure": {"cell": {"a": 8.317, "b": 10.464, "c": 4.799}, "sites": [["Cs", "4g", 0.1069, 0.3328, 0], ["Hg", "2b", 0, 0, 0.5], ["Se", "4h", 0.2321, 0.5934, 0.5]], "relaxed_in": "r²SCAN", "starting_structure": "a measured one from the Crystallography Open Database", "before_relaxation": {"space_group": "Pbam", "cell": {"a": 8.185, "b": 10.33, "c": 4.711}, "sites": [["Cs", "4g", 0.1078, 0.3331, 0], ["Hg", "2b", 0, 0, 0.5], ["Se", "4h", 0.2302, 0.5944, 0.5]]}}, "measured": ["Measured at 100 K: a = 8.185 Å, b = 10.330 Å and c = 4.711 Å (Donsbach and Dehnen, Inorganic Chemistry Frontiers, 2016; COD 4349600). The relaxed volume is 4.8% larger. In the measured cell, the relaxed fractional coordinates put every atom within 0.02 Å of its measured place."], "notes_on_the_results": {"notes": ["Relaxed Cs₂HgSe₂: space group Pbam, 10 atoms in the primitive cell, 41.76 Å³ per atom, 4.97 g/cm³", "Neighbours: Cs has 6 Se (2 at 3.72 and 4 at 3.78 Å) [distorted CsSe₆ trigonal prism]. Hg has 2 Se at 2.43 Å (180° apart). Se has 1 Hg at 2.43 Å and 6 Cs (2 at 3.72 and 4 at 3.78 Å). The shortest Cs–Cs distance is 3.92 Å.", "Formation energy: −1.051 eV per atom, from bcc Cs (space group Im-3m), solid Hg (space group R-3m) and trigonal Se (space group P3_121).", "Magnetism: no moments survive from a start with parallel spins.", "Band gap (r²SCAN): 2.27 eV, indirect, from a point near k = (0.39, 0, 0) to Γ. At their nearest, the two edges' k-points lie 0.29 Å⁻¹ apart. The least direct gap is 2.29 eV, at Γ. Here k is in the reciprocal axes of the conventional cell."]}, "run_times": {"this_calculation": ["VASP, r²SCAN single point (10 atoms, 12 k-points, spin-polarised, light settings): 3.3 min on 4 vCPUs (Intel Xeon).", "The learned potential PET-OMat, finite-difference Hessian to precondition DFT's relaxation, 2 runs (10 atoms): 8 to 10 s each on 4 vCPUs (AMD EPYC).", "VASP, r²SCAN relaxation (10 atoms, 12 k-points, 4 steps): 7.3 min on 4 vCPUs (Intel Xeon).", "VASP, r²SCAN relaxation (10 atoms, 60 k-points, 3 steps): 5.4 min on 16 vCPUs (Intel Xeon).", "VASP, r²SCAN single point with band energies (10 atoms, 45 k-points, bands at 84 k-points): 3.8 min on 16 vCPUs (AMD EPYC).", "Together these used 3.2 vCPU-hours."]}}